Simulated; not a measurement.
{"formula": "FeC2O4·2H2O", "space_group": "C2/c", "property": "refractive index and optical absorption", "method": {"name": "r²SCAN+U+rVV10 by independent particles, moved to HSE06's gap, without excitons, local fields, phonons or spin–orbit coupling", "program": "dft", "known_error": "We have no test on magnets, and in our tests on 54 other crystals with direct gaps over 1.2 eV, it missed the refractive index measured below the gap by 3% on average."}, "notes": ["In a magnet one shift for all transitions is crude, and those within an ion's own shell, which colour many such crystals, are missing. Local fields would lower the index and the absorption most for light polarised perpendicular to its chains.", "The onsets share the error of HSE06's gap. In our tests on 44 magnetic insulators of 3d metals, HSE06 missed the measured gap, mostly an edge of absorption, by 0.7 eV on average, and was usually too wide.", "The remaining notes are on the crystal's structure and ground state.", "In our tests on oxides, the gap in r²SCAN with a U missed measured ones by 0.5 eV on average, and was about as often too wide as too narrow.", "r²SCAN+U+rVV10 can choose the wrong magnetic order, or give one to a crystal that really has none."], "caution": "The crystal's structure or ground state is in some doubt; see the notes after the results.", "values": {"refractive_index_at_long_wavelengths": 1.65, "electronic_permittivity": 2.71, "refractive_index_at_589_nm": 1.67, "refractive_index_at_589_nm_by_polarisation": {"at 3° from a": 1.52, "nearly perpendicular to the ab plane": 1.66, "along b": 1.82}, "birefringence_at_long_wavelengths": 0.278, "birefringence_at_589_nm": 0.3, "abbe_number": 39, "onset_of_direct_absorption_at_1_per_μm_eV": 4.23, "onset_above_band_gap_eV": 1.41, "onset_of_direct_absorption_at_10_per_μm_eV": 5.66, "direct_absorption_at_589_nm_per_μm": 0, "efficiency_of_an_ideal_solar_cell_0.5_μm_thick_by_direct_absorption_percent": 0.7}, "structure": {"cell": {"a": 11.07, "b": 5.585, "c": 9.292, "beta": 124.43}, "sites": [["Fe", "4e", 0, 0.0603, 0.25], ["H", "8f", 0.1696, 0.157, 0.1433], ["H", "8f", 0.2287, 0.3835, 0.6499], ["C", "8f", 0.0517, 0.4384, 0.8512], ["O", "8f", 0.0891, 0.3617, 0.4262], ["O", "8f", 0.0901, 0.2381, 0.9247], ["O", "8f", 0.1844, 0.0583, 0.2395]], "relaxed_in": "r²SCAN+U+rVV10 (U = 2.5 eV on Fe)", "starting_structure": "a measured one from the Crystallography Open Database"}, "ground_state": {"method": "r²SCAN+U+rVV10", "program": "dft", "energy_above_hull_meV_per_atom": 40, "magnetic_order": "antiferromagnetic"}, "notes_on_the_results": {"notes": ["Every transition is moved up by 0.74 eV, which makes the least direct gap 2.84 eV, as in HSE06. The band gap in HSE06 is 2.82 eV, and without phonons nothing is absorbed between the two.", "The transition across r²SCAN+U+rVV10's least direct gap is forbidden or nearly so: its Kane energy 2|p|²/m is under 0.01 eV. No transition at that point up to 3.0 eV higher has a mean Kane energy of 1 eV.", "Direct absorption that is under 1 per μm, but can still matter in a thick piece, begins at the least direct gap of 2.84 eV.", "Some polarisation reaches 1 per μm at 4.20 eV, and each has done so by 5.12 eV. But they don't all reach it at once until 5.67 eV.", "Up to 10 eV, the mean ε₂, smoothed, has 5 peaks, of which the lowest in energy and the most prominent are 0.23 at 4.4 eV, 2.3 at 6.1 eV, 1.1 at 7.7 eV and 2.4 at 9.2 eV.", "Sunlight (AM1.5G) offers 2.9 mA/cm² above the band gap of 2.82 eV, of which a film 500 nm thick on a mirror, with no reflection at its front, absorbs 0.3. With only the radiative loss of a perfect absorber with that gap, a film's efficiency would be 0.7%.", "The remaining notes are on the crystal's structure and ground state.", "Its volume ends 9% smaller and its cell's a ends 8% shorter than in the measured structure from which it began. The calculation leaves out thermal and zero-point expansion."]}, "run_times": {"this_property": ["HSE06 single point with band energies (52 atoms, 18 k-points, bands at 6 k-points, spin-polarised): 1.9 min on 16 vCPUs (AMD EPYC).", "r²SCAN+U+rVV10 single point with independent-particle optics, 2 runs (52 atoms, 96 k-points, spin-polarised): 1.8 min (1 k-point for the optics, 87 empty bands) and 66 min (140 empty bands) on 16 vCPUs (AMD EPYC).", "Together these used 19 vCPU-hours."]}}